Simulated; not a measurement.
{"formula": "NaAgF4", "space_group": "I4/mcm", "property": "spin–orbit splittings at the band edges", "method": {"name": "r²SCAN with spin–orbit coupling", "program": "dft", "known_error": "In our tests on 11 semiconductors with no atom heavier than tellurium, r²SCAN's split-off energies were typically 5% under the measured ones (in Carrier and Wei, arXiv:cond-mat/0403409), while its gaps are usually too narrow, and its spin splittings have had only one test against measurement (Sakano et al., arXiv:1205.3005)."}, "notes": ["The bands, and so the gap, were made self-consistent with spin–orbit coupling, with no atom moved.", "The crystal has an inversion, which with time reversal keeps every level twofold, so no band's spins are split.", "Coordinates of k are in the reciprocal axes of the conventional cell.", "The remaining notes are on the crystal's structure and ground state.", "In our tests on oxides and fluorides of Cu or Ag that is beyond divalent, the gap in r²SCAN was typically 45 to 65% narrower than HSE06's, which may itself be too wide."], "structure": {"cell": {"a": 5.498, "c": 10.462}, "sites": [["Na", "4a", 0, 0, 0.25], ["Ag", "4d", 0, 0.5, 0], ["F", "16l", 0.1791, 0.6791, 0.1273]], "relaxed_in": "r²SCAN", "starting_structure": "a measured one from the Crystallography Open Database"}, "values": {"r²SCAN_gap_without_the_coupling_eV": 1.84, "r²SCAN_gap_with_the_coupling_eV": 1.83, "valence_top_at": "zone-boundary point k = (0, 0, 1)", "conduction_bottom_at": "zone-boundary point k = (0.5, 0.5, 0)", "valence_spin_splitting_meV": 0, "valence_spin_splitting_coefficient_α_eV_Å": 0, "conduction_spin_splitting_meV": 0, "conduction_spin_splitting_coefficient_α_eV_Å": 0}, "ground_state": {"method": "r²SCAN", "program": "dft", "energy_above_hull_meV_per_atom": 0, "magnetic_order": "none"}, "notes_on_the_results": {"notes": ["Without the coupling, neither edge is a threefold level that lies clear of the other bands, so no split-off energy is given."]}, "run_times": {"this_property": ["r²SCAN+SOC single point with band energies (12 atoms, 75 k-points, with a search for the band edges over many further k-points): 10 s on 16 vCPUs (AMD EPYC)."]}}